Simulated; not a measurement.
{"kind": "a ferroelectric domain wall in a random alloy", "material": "Hf₀.₇₅₀Zr₀.₂₅₀O₂", "phase": "the polar orthorhombic phase (Pca2₁), with its long axis a, its polar and spacer layers of oxygen stacked along b, and its polar axis c. Its non-polar parent is taken as the cubic fluorite", "condition": "on its own relaxed lattice", "wall": "180° wall on (010), with the tetragonal pattern reversed and the polar layers in register, which is locally Pbca", "domains": "B is A under the operation (a,b,−c) about a cation's site of the cubic fluorite. The tetragonal pattern is the oxygen columns' alternating shift along a.", "route": "As the wall moves, each oxygen stays within its own tetrahedron of cations.", "method": "Plane-wave PAW DFT at 0 K, with no applied field and no zero-point energy, in the DFT code, whose builds are named with the runs below. The main method is r²SCAN+rVV10, on whose forces the structures were relaxed. The periodic cell has 168 sites and two walls, and is 35 Å long. It holds one random arrangement (number 1), with the guests spread evenly over the planes, and its lattice is the single domain's, relaxed in the host's shape. The wall's energy is the mean of four walls, from two cells in which the domains have changed places, so that the alloy's local preference for either domain cancels. One wall was then put at four places, 5.0 Å apart, which climbing elastic bands join. The learned potential PET-MAD proposed starts and steps. It relaxed 6 shaken copies of each single domain, 11 of each place of the wall and several starting paths for each band, and DFT tried the lowest. A copy of a single domain in which a row had reversed wasn't counted, though in a rich alloy one can be lower. The values in r²SCAN, PBEsol, LDA and HSE06 are single points on the main method's structures, stretched as each one's lattice of the pure host is, which tend to agree better than separate relaxations would. In a rich alloy the pure host's stretch leaves the other methods under stress. The DFT code's energies are on a shifted 2×2×1 k-mesh, at a cutoff of 540 eV (510 in HSE06). Its search for lower electronic states was on for each of those points, which were closed shells, without spin.", "numerical_checks": "One arrangement in a small cell is only a sample. Along one series of AlScN the wall's energy strayed from a smooth trend by up to about 20%. Barriers hold only for the cell that is named, since in AlN eight lone defects' effects on one changed by 100% of their mean size, on average, in a cell of twice the area.", "series": ["The 180° wall on (010), with the tetragonal pattern reversed and the polar layers in register, which is locally Pbca, moving so that each oxygen stays within its own tetrahedron of cations, in HfO₂ alloyed with Zr, in arrangement 1, changing the share of its Hf that is replaced", "The 180° wall on (010), with the tetragonal pattern reversed and the polar layers in register, which is locally Pbca, moving so that each oxygen stays within its own tetrahedron of cations, in HfO₂ with about 25% of its Hf replaced, in arrangement 1, changing the guests"], "lab_check": "No measured wall energy, barrier or binding energy was found for HfO₂ or ZrO₂, so these values are unchecked. Of the first twelve 180° walls calculated in Hf₀.₅Zr₀.₅O₂, the main method's lowest is the one that is locally Pbca, which is the one that has been imaged (PMC8814215). That is a weak test, since earlier calculations agree. A preprint's line scans find more La at two of HfO₂'s walls than in the domains (arXiv:2603.15041), and our mark, set beforehand, was that La paired with a vacancy binds by over 0.05 eV at more than half of the walls. It does so at four of the six that were calculated, one of them by only 0.07 eV, and the other two give no binding, since the vacancy hops. That too is weak, as it tests only a sign, and our rule for telling a hop was settled after those runs.", "wall_energy_mJ_per_m2": {"r²SCAN+rVV10": -37, "r²SCAN": -26, "PBEsol": -29, "LDA": -38, "HSE06": -17}, "mean_barrier_of_the_three_steps_in_both_directions_mJ_per_m2": {"r²SCAN+rVV10": 636, "r²SCAN": 612, "PBEsol": 573, "LDA": 601, "HSE06": 564}, "agreement": "The methods agree on the sign of the wall's energy, and span 55% of the largest value. The methods agree on the sign of the mean barrier to one step of the wall, and span 11% of the largest value.", "frame": "The wall lies in the xy plane, with the domain A above it and B below, and a step moves it upwards, so that B grows. From the non-polar parent, A's cations are shifted against its anions towards +x, and B's towards −x, and at a 90° wall both towards +z as well. A row is a line of atoms along x.", "steps": [{"band": 1, "cations_beside_the_oxygens_that_move": {"Zr": 2, "Hf": 6}, "barrier_upwards_and_downwards_eV": {"r²SCAN+rVV10": [2.092, 2.115], "r²SCAN": [2.027, 2.046], "PBEsol": [1.882, 1.9], "LDA": [1.94, 1.963], "HSE06": [1.87, 1.88]}}, {"band": 2, "cations_beside_the_oxygens_that_move": {"Hf": 6, "Zr": 2}, "barrier_upwards_and_downwards_eV": {"r²SCAN+rVV10": [2.132, 2.12], "r²SCAN": [2.062, 2.05], "PBEsol": [1.916, 1.906], "LDA": [1.98, 1.967], "HSE06": [1.894, 1.888]}}, {"band": 3, "cations_beside_the_oxygens_that_move": {"Hf": 6, "Zr": 2}, "barrier_upwards_and_downwards_eV": {"r²SCAN+rVV10": [2.081, 2.075], "r²SCAN": [2.015, 2.01], "PBEsol": [1.875, 1.87], "LDA": [1.931, 1.924], "HSE06": [1.862, 1.86]}}], "in_r²SCAN+rVV10": {"lattice_Å": {"a": 5.241, "b": 5.028, "c": 5.053}, "shift_between_the_domains_as_a_share_of_the_pure_host's": 1.0, "wall's_area_in_the_cell_Å2": 53.0, "pure_host's_wall_energy_mJ_per_m2": -39, "bonds_and_charges": {"about": "An ion's neighbours are the counter-ions within 1.27 times the mean of its three shortest bonds.", "in_a_single_domain": {"O": {"least_and_most_Bader_charge": [-1.37, -1.34]}, "Hf": {"ions_by_number_of_neighbours": {"7": 42}, "shortest_mean_longest_bond_Å": [2.024, 2.144, 2.238], "least_and_most_Bader_charge": [2.73, 2.73]}, "Zr": {"ions_by_number_of_neighbours": {"7": 14}, "shortest_mean_longest_bond_Å": [2.029, 2.157, 2.254], "least_and_most_Bader_charge": [2.69, 2.69]}}, "within_2.9_Å_of_the_walls": {"O": {"least_and_most_Bader_charge": [-1.37, -1.34]}, "Hf": {"ions_by_number_of_neighbours": {"7": 14}, "shortest_mean_longest_bond_Å": [2.025, 2.142, 2.215], "least_and_most_Bader_charge": [2.73, 2.73]}, "Zr": {"ions_by_number_of_neighbours": {"7": 2}, "shortest_mean_longest_bond_Å": [2.031, 2.156, 2.223], "least_and_most_Bader_charge": [2.69, 2.69]}}}}, "gap_on_the_k-mesh,_which_misses_Γ,_in_a_single_domain_and_with_the_walls_eV": {"r²SCAN+rVV10": [4.89, 4.82], "HSE06": [6.01, 5.95]}, "structure_in_r²SCAN+rVV10": {"about": "The atoms within 2.9 Å of the plane where the domains were joined, in Å.", "cell": [[5.053, 5.241, 0.0], [-5.053, 5.241, 0.0], [-0.017, 0.0, 35.135]], "atoms": ["O 1.900 0.674 -2.107", "O -0.620 7.190 -2.117", "O 1.940 3.294 -2.884", "O 4.460 4.575 -2.885", "O 1.910 5.909 -2.113", "O -0.624 1.951 -2.104", "O -3.132 3.284 -2.880", "O -0.598 4.572 -2.878", "Hf 0.033 0.180 -1.153", "Hf 2.563 2.442 -1.152", "Hf 0.036 5.424 -1.152", "Hf -2.494 2.438 -1.153", "O 1.287 1.373 0.230", "O -1.238 6.491 0.227", "O 1.260 3.872 -0.230", "O 3.787 3.991 -0.232", "O 1.288 6.611 0.227", "O -1.240 1.249 0.230", "O -3.793 3.872 -0.227", "O -1.267 3.991 -0.227", "Hf -0.017 2.800 1.147", "Hf -2.543 5.059 1.149", "Hf -0.012 8.045 1.150", "Hf 2.515 5.061 1.148", "O 0.602 1.951 2.883", "O -1.914 5.907 2.879", "O 0.647 4.567 2.107", "O 3.169 3.289 2.101", "O 0.624 7.199 2.881", "O -1.913 0.666 2.885", "O -4.419 4.575 2.110", "O -1.888 3.292 2.115"]}, "run_times": ["r²SCAN+rVV10 relaxation of the unit cell, with starts or steps proposed by the learned potential PET-MAD, and its Berry phases (12 atoms): 73 s on 8 vCPUs (AMD EPYC).", "r²SCAN+rVV10 relaxations and elastic bands of a clean wall in the DFT code, with starts or steps proposed by the learned potential PET-MAD and a rough term for long-range fields (84 atoms): 2,185 s on 16 vCPUs (AMD EPYC).", "r²SCAN+rVV10 single points, with a search for lower electronic states, 2 runs (84 to 168 atoms): 265 to 1,627 s each on 16 vCPUs (AMD EPYC).", "r²SCAN+rVV10 relaxations of the alloy's two single domains, in the DFT code, with starts or steps proposed by the learned potential PET-MAD (168 atoms): 843 s on 16 vCPUs (AMD EPYC 9755).", "r²SCAN+rVV10 relaxations of the alloy with the wall at one place, in the DFT code, with starts or steps proposed by the learned potential PET-MAD, 5 runs (168 atoms): 196 to 396 s each on 16 vCPUs (AMD EPYC, AMD EPYC 9755, Intel Xeon, Intel Xeon 6975P-C).", "r²SCAN+rVV10 elastic bands of one step of the wall, in the DFT code, with starts or steps proposed by the learned potential PET-MAD, 3 runs (168 atoms): 3,688 to 7,100 s each on 16 vCPUs (Intel Xeon).", "r²SCAN relaxation of the unit cell, with starts or steps proposed by the learned potential PET-MAD, and its Berry phases (12 atoms): 61 s on 8 vCPUs (AMD EPYC).", "r²SCAN single points, with a search for lower electronic states (168 atoms): 4,792 s on 16 vCPUs (Intel Xeon).", "PBEsol relaxation of the unit cell, with starts or steps proposed by the learned potential PET-MAD, and its Berry phases (12 atoms): 63 s on 8 vCPUs (AMD EPYC).", "PBEsol single points, with a search for lower electronic states (168 atoms): 1,033 s on 16 vCPUs (Intel Xeon).", "LDA relaxation of the unit cell, with starts or steps proposed by the learned potential PET-MAD, and its Berry phases (12 atoms): 55 s on 8 vCPUs (AMD EPYC).", "LDA single points, with a search for lower electronic states (168 atoms): 1,163 s on 16 vCPUs (Intel Xeon).", "HSE06 relaxation of the unit cell, with starts or steps proposed by the learned potential PET-MAD (12 atoms): 63 s on 8 vCPUs (AMD EPYC).", "HSE06 single points, with a search for lower electronic states (168 atoms): 218 s on one H100."]}